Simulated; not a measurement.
{"formula": "AgN2Br", "space_group": "Amm2", "property": "refractive index and optical absorption", "method": {"name": "r²SCAN+rVV10 by independent particles, moved to HSE06's gap, without excitons, local fields, phonons or spin–orbit coupling", "program": "dft", "known_error": "In our tests on 54 crystals with direct gaps over 1.2 eV, it missed the refractive index measured below the gap by 3% on average, while Abbe numbers were about a quarter too high, and absorption near the edge was often only half the measured."}, "notes": ["Local fields would lower the index and the absorption most for light polarised perpendicular to its layers. In our tests on four layered semiconductors, that index less the one within the layers was 0.2 to 0.6 too high, so a large birefringence may be half the real one, and a small one many times too small or of the wrong sign.", "The onsets share the error of HSE06's gap. In our tests on 80 compounds of Cu or Ag, HSE06 missed the measured gap by 0.35 eV on average, and was usually too narrow.", "The remaining notes are on the crystal's structure and ground state.", "r²SCAN+rVV10 puts Cu's and Ag's filled d levels too high, so such a compound's gap is typically 0.6 to 1.1 eV too narrow, and can close."], "structure": {"cell": {"a": 5.541, "b": 4.583, "c": 7.673}, "sites": [["Ag", "2a", 0, 0, 0], ["N", "2b", 0.5, 0, 0.2006], ["N", "2b", 0.5, 0, 0.3433], ["Br", "2a", 0, 0, 0.6611]], "relaxed_in": "r²SCAN+rVV10", "starting_structure": "a calculated one from the Alexandria database"}, "values": {"refractive_index_at_long_wavelengths": 1.76, "electronic_permittivity": 3.11, "refractive_index_at_589_nm": 1.82, "refractive_index_at_589_nm_by_polarisation": {"along a": 1.61, "along b": 1.87, "along c": 1.96}, "birefringence_at_long_wavelengths": 0.299, "birefringence_at_589_nm": 0.348, "abbe_number": 17, "onset_of_direct_absorption_at_1_per_μm_eV": 3.32, "onset_above_band_gap_eV": 0.01, "onset_of_direct_absorption_at_10_per_μm_eV": 3.55, "direct_absorption_at_589_nm_per_μm": 0, "efficiency_of_an_ideal_solar_cell_0.5_μm_thick_by_direct_absorption_percent": 2.1}, "ground_state": {"method": "r²SCAN+rVV10", "program": "dft", "energy_above_hull_meV_per_atom": 98, "magnetic_order": "none"}, "notes_on_the_results": {"notes": ["Every transition is moved up by 0.94 eV, which makes the least direct gap 3.31 eV, as in HSE06. That is also its band gap.", "The transition across r²SCAN+rVV10's least direct gap, at Γ, is allowed: its Kane energy 2|p|²/m is 1.52 eV, as a mean over polarisations (0.00 along a, 0.00 along b and 4.6 along c). Another strong transition lies only 0.14 eV higher, and isn't counted.", "Some polarisation reaches 1 per μm at 3.31 eV, and at 4.85 eV all of them do, a spread of 1.54 eV. By axis, it is first reached at 4.85 eV along a, 3.43 eV along b and 3.31 eV along c.", "Up to 10 eV, the mean ε₂, smoothed by 0.1 eV, has peaks of 1.2 at 3.7 eV, 2.1 at 5.7 eV, 1.6 at 7.0 eV and 3.8 at 8.7 eV.", "The remaining notes are on the crystal's structure and ground state.", "The crystal's relaxation began in space group P1 with 4 atoms in the primitive cell, and ended within 0.03 Å of the higher symmetry of space group Amm2."]}, "run_times": {"this_property": ["HSE06 single point (4 atoms, 100 k-points): 12 s on 16 vCPUs (Intel Xeon).", "r²SCAN+rVV10 single point with independent-particle optics (4 atoms, 180 k-points, 90-point k-mesh for the optics, 37 bands, k·p interpolation between the k-points): 55 s on 4 vCPUs (Intel Xeon).", "r²SCAN+rVV10 single point with independent-particle optics (4 atoms, 180 k-points, 1 k-point for the optics, 8 empty bands): 23 s on 4 vCPUs (Intel Xeon).", "Together these used 8.4 vCPU-minutes."]}}